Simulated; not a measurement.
{"formula": "Cu3AsSe4", "space_group": "I-42m", "property": "plasma frequency and Fermi velocity", "method": {"name": "r²SCAN", "program": "The DFT code and BoltzTraP2 26.3.1", "known_error": "In our tests on 28 metals, its plasma frequencies missed the measured ones by 13% in the median and were mostly too high, most of all in the magnets Fe and FeSn, at 1.7 and 2.6 times the measured."}, "notes": ["BoltzTraP2 interpolated the bands from 728 irreducible k-points. The sums over the Fermi surface are at 300 K, without spin–orbit coupling. The plasma frequency is Drude's, unscreened. All electrons are taken to have one mean free path λ, which isn't calculated. Correlations that make electrons heavier are left out.", "The remaining notes are on the crystal's structure and ground state.", "r²SCAN puts Cu's and Ag's filled d levels too high, so such a compound's gap is typically 0.6 to 1.1 eV too narrow, and can close."], "caution": "The crystal's structure or ground state is in some doubt; see the notes after the results.", "values": {"plasma_frequency_eV": 1.86, "rms_fermi_velocity_1e5_m_per_s": 3.5, "resistivity_times_mean_free_path_1e-16_ohm_m2": 51.4, "lowest_plasma_frequency_eV": 1.7, "highest_plasma_frequency_eV": 1.94, "resistivity_times_mean_free_path_along_best_axis_1e-16_ohm_m2": 48.3, "resistivity_times_mean_free_path_along_worst_axis_1e-16_ohm_m2": 59.0}, "structure": {"cell": {"a": 5.567, "c": 11.045}, "sites": [["Cu", "2a", 0, 0, 0], ["Cu", "4d", 0, 0.5, 0.25], ["As", "2b", 0, 0, 0.5], ["Se", "8i", 0.2463, 0.2463, 0.1289]], "relaxed_in": "r²SCAN", "starting_structure": "a calculated one from the Materials Project"}, "ground_state": {"method": "r²SCAN", "program": "dft", "energy_above_hull_meV_per_atom": 0, "magnetic_order": "none"}, "notes_on_the_results": {"notes": ["The plasma frequency is 1.94 eV in the ab plane and 1.70 along c, with a root mean square of 1.86.", "The resistivity times λ is 48.3 × 10⁻¹⁶ Ω m² in the ab plane and 59.0 along c, with a harmonic mean of 51.4.", "The remaining notes are on the crystal's structure and ground state.", "Learned potentials relaxed some other structures of this formula and put them higher, and DFT didn't calculate them, so one may still be lower."]}, "run_times": {"this_property": ["r²SCAN single point with band energies, 2 runs (8 atoms, 245 k-points): 31 s (bands at 114 k-points) and 34 s (bands at 50 k-points) on 4 vCPUs.", "r²SCAN single point with band energies, 5 runs (8 atoms, 245 k-points): from 28 s (bands at 301 k-points) to 61 s (bands at 728 k-points) on 16 vCPUs, summing to 3.5 min.", "BoltzTraP2, band interpolation and Boltzmann transport, 4 runs (8 atoms, 4 bands): from 2 s (114 irreducible k-points) to 6 s (728 irreducible k-points) on 4 vCPUs (AMD EPYC), summing to 14 s.", "Together these used 61 vCPU-minutes."]}}